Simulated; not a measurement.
{"material": "amorphous SiO₂/largely crystalline HfO₂ with an oxide layer of 75% V and 25% Y", "family": "dipole layers between amorphous silica and largely crystalline hafnia", "design": {"dopant": "V", "codopant": "Y", "share": 25}, "added_cations_1e14_per_cm2": {"V": 5.44, "Y": 1.81}, "method": "Learned potentials made this structure. NEP89 quenched the two films, and PET-MAD relaxed them, and then, with every mass set to 25 u, melted the middle of the stack at 5000 K, held it at 3200 K for 4.5 ps, cooled it to 1400 K in 9 ps and then to 100 K, and relaxed it. r²SCAN at 500 eV (PAW, Γ point, dipole correction) then relaxed it for up to 12 steps, towards 0.12 eV/Å. Atoms tagged 0 stayed where the potentials put them, and those tagged 2 moved as one body. The undoped stacks' and crystalline oxides' values were calculated beforehand in the DFT code, with the same PAW files. A threshold shift is the vacuum step of a blank, which is the same stack with a layer of HfO₂, less this stack's.", "check_against_measurements": "This method missed its check: for six elements, differences between mean shifts were 0.32 V off, where 0.25 was allowed and predicting no change gives 0.44. That supports a large change's direction, and not its size. The other quantities are unchecked. No measured shift was compared for V. Measured with Y alone, in other stacks: −0.14 V for 0.1 nm of its oxide, and −0.22 V for 0.7 nm (Zheng et al., IEEE Transactions on Electron Devices, 2022).", "limits": "There is no silicon channel, gate metal or fixed charge, and the layer was put at the interface by hand. The potentials have no explicit long-range electrostatics. PET-MAD's energies favour large dipoles more than r²SCAN's do, so it probably exaggerates differences between layers. The slab's free faces can set its gap. The melt's height is fixed by an assumed volume for each oxide, which the added thickness mostly repeats.", "note": "This is one small glass. Its step scatters from glass to glass by 0.6 to 1.2 V, depending on the layer, so only the mean of many is a prediction. A state's shares are as the DFT code divides it among the atoms, and another division would give other shares.", "zero_of_the_shifts": "The blank only adds HfO₂ to HfO₂, which should shift nothing, yet its vacuum step lies 0.26 ± 0.05 V from that of the stack with no layer, for an unknown cause. So the zero of these shifts is unsure by about that much, and those from the blank were mostly more negative than the measured ones.", "threshold_shift_of_all_cells_V": {"mean": -0.318, "standard_error": 0.074, "cells": 126, "mean_from_the_stack_with_no_layer": -0.05}, "r2SCAN": {"vacuum_step_hafnia_less_silica_eV": -2.287, "slab_gap_eV": 1.956, "highest_filled_state_shares": {"O": 0.94, "Si": 0.04, "Hf": 0.0, "V": 0.02, "Y": 0.01}, "lowest_empty_state_shares": {"O": 0.24, "Si": 0.0, "Hf": 0.04, "V": 0.72, "Y": 0.0}, "threshold_shift_V": 0.463, "largest_force_left_eV_per_angstrom": 0.114, "dopants": {"V": {"effective_coordination_number": 3.9, "oxygen_bond_angstrom": 1.723, "share_of_its_oxygens_on_Si": 0.26, "share_of_its_oxygens_on_Hf": 0.39}, "Y": {"effective_coordination_number": 5.78, "oxygen_bond_angstrom": 2.253, "share_of_its_oxygens_on_Si": 0.42, "share_of_its_oxygens_on_Hf": 0.33}}, "Si_O_Si_bridges": 43, "oxygens_on_one_Si": 10, "O_O_bonds": 0}, "structure_from_the_learned_potentials": {"cell_angstrom": [10.5, 10.5, 30.0], "elements": "O Si O O O O O O Si Si O O O Si O O O Si O O Si O O O Si Si O Si Si Si Si O O O O O O Si Si O Si O Si O O O O O Si Si O O O Si O O O Si O O Si O Si O O Si Si O O O O O Hf O O O Hf O O O O O O O O O Hf O Hf O O O O O O O Hf O O O O O Hf O Hf O O O Hf O Hf Hf Hf O O O Hf O Hf Hf O O O Hf Hf O Hf O Hf O O Hf O O O Hf O Hf Hf Hf O Hf O O O V O O O O O O O O O O V O O Y V O Y O O O V V V O", "tags": "11000011000111110101000110110001100010001001010111000100100101010110100021211122221122221212212211122111121222221212111121122122212211111212211111111111111111111111111111", "positions_angstrom": [[10.344, 4.131, 12.174], [0.756, 1.186, 9.437], [7.84, 9.416, 5.833], [8.157, 5.403, 7.622], [1.144, 0.239, 6.079], [3.814, 4.537, 5.82], [0.516, 8.783, 12.947], [6.426, 0.915, 9.919], [5.002, 1.686, 6.355], [2.759, 5.348, 6.783], [5.724, 2.92, 5.609], [6.103, 4.612, 12.332], [5.996, 9.151, 10.873], [5.502, 9.873, 12.289], [8.418, 5.871, 12.245], [0.995, 7.348, 15.12], [7.448, 3.324, 9.13], [9.74, 5.424, 11.442], [1.737, 1.59, 8.202], [4.014, 10.004, 9.451], [8.158, 5.497, 5.994], [0.932, 2.723, 5.881], [3.029, 6.828, 6.201], [9.319, 5.078, 9.913], [0.69, 8.132, 11.453], [9.995, 9.21, 8.885], [10.052, 8.672, 10.406], [0.049, 2.546, 11.94], [6.322, 9.556, 6.399], [4.019, 7.942, 6.817], [8.679, 4.283, 8.672], [5.052, 5.67, 10.239], [0.413, 6.543, 11.519], [1.177, 5.092, 6.681], [6.14, 9.698, 8.017], [0.122, 8.522, 5.836], [3.917, 10.289, 11.988], [4.744, 5.787, 8.679], [5.435, 4.437, 6.064], [9.903, 0.354, 8.935], [7.403, 5.034, 13.214], [5.652, 0.36, 5.738], [0.051, 3.935, 6.459], [6.974, 6.146, 14.329], [9.838, 3.474, 7.854], [5.113, 3.107, 10.276], [8.956, 8.503, 7.872], [1.716, 0.366, 10.466], [2.979, 9.888, 10.713], [6.145, 2.359, 9.275], [4.578, 7.365, 8.253], [5.369, 8.294, 5.985], [9.338, 4.465, 5.505], [1.159, 8.844, 14.432], [8.583, 6.984, 5.594], [2.973, 9.179, 6.726], [0.271, 2.433, 10.326], [1.333, 9.26, 6.683], [5.412, 1.902, 7.9], [1.516, 2.343, 12.734], [9.041, 8.372, 6.251], [6.413, 0.498, 12.884], [1.845, 1.586, 6.582], [0.596, 10.06, 15.353], [5.596, 4.886, 7.626], [4.977, 4.387, 11.251], [5.66, 10.022, 9.528], [3.397, 1.702, 6.172], [2.223, 8.446, 10.969], [3.217, 5.222, 8.365], [0.969, 8.95, 8.24], [6.674, 5.241, 5.365], [6.464, 7.695, 24.209], [4.096, 1.967, 17.197], [10.42, 5.956, 24.582], [4.302, 5.993, 20.78], [8.077, 9.275, 19.162], [9.301, 2.535, 21.022], [2.362, 9.452, 24.629], [5.167, 9.444, 24.578], [2.681, 4.197, 22.805], [10.462, 4.208, 22.619], [6.832, 2.979, 17.715], [7.01, 4.676, 19.863], [2.363, 5.947, 24.623], [7.937, 0.698, 22.818], [6.463, 0.695, 24.205], [7.609, 9.449, 24.635], [0.241, 4.166, 20.461], [10.468, 0.699, 22.622], [6.53, 9.621, 20.599], [10.413, 2.46, 24.573], [2.687, 0.697, 22.814], [8.655, 9.585, 17.33], [5.218, 7.689, 22.62], [7.94, 7.702, 22.824], [10.029, 0.453, 16.892], [6.385, 1.306, 15.726], [1.292, 2.265, 20.343], [5.21, 4.194, 22.612], [2.357, 2.451, 24.624], [1.386, 1.515, 17.429], [5.159, 0.637, 20.435], [4.013, 9.394, 21.046], [2.667, 2.433, 18.751], [10.47, 7.713, 22.629], [4.667, 10.013, 15.732], [7.934, 4.203, 22.812], [3.801, 5.946, 23.096], [7.604, 2.449, 24.624], [9.052, 5.952, 23.108], [1.213, 4.201, 24.202], [2.777, 5.783, 19.119], [5.216, 0.691, 22.617], [9.312, 9.44, 20.913], [5.166, 5.94, 24.574], [5.342, 7.91, 20.514], [6.473, 2.273, 20.546], [0.31, 7.682, 20.498], [8.305, 5.974, 19.002], [5.162, 2.447, 24.571], [9.512, 7.674, 18.995], [5.362, 4.932, 16.184], [1.219, 7.702, 24.212], [1.214, 0.701, 24.207], [4.052, 4.11, 18.937], [3.803, 9.448, 23.101], [7.609, 5.945, 24.633], [9.047, 2.452, 23.099], [6.971, 7.501, 19.376], [10.419, 9.46, 24.593], [3.797, 2.448, 23.094], [3.988, 2.41, 20.943], [3.519, 2.401, 14.354], [1.258, 9.702, 20.094], [8.006, 2.697, 19.318], [9.386, 4.167, 18.933], [6.459, 4.196, 24.2], [0.037, 0.727, 20.552], [9.056, 9.452, 23.113], [2.688, 7.7, 22.817], [5.259, 4.022, 20.517], [1.556, 4.216, 18.828], [9.393, 5.955, 20.931], [3.581, 4.186, 12.097], [2.246, 6.133, 15.391], [9.224, 0.959, 18.982], [7.94, 3.728, 13.893], [1.43, 5.842, 20.723], [1.866, 7.631, 19.175], [7.716, 5.988, 17.112], [3.447, 0.488, 19.238], [3.554, 6.822, 14.681], [2.557, 5.99, 17.032], [1.954, 4.61, 14.497], [4.228, 8.132, 18.844], [6.4, 6.114, 15.971], [9.522, 1.536, 12.539], [5.357, 8.667, 13.452], [2.774, 0.681, 15.781], [2.831, 9.246, 18.953], [2.44, 9.49, 17.399], [7.928, 1.643, 13.991], [2.75, 9.222, 14.45], [6.255, 0.503, 18.506], [9.143, 1.639, 15.824], [5.858, 1.665, 17.203], [2.675, 3.418, 13.401], [4.529, 8.576, 14.947], [5.502, 7.667, 16.094]]}, "structure_after_r2SCAN": {"cell_angstrom": [10.5, 10.5, 30.0], "elements": "O Si O O O O O O Si Si O O O Si O O O Si O O Si O O O Si Si O Si Si Si Si O O O O O O Si Si O Si O Si O O O O O Si Si O O O Si O O O Si O O Si O Si O O Si Si O O O O O Hf O O O Hf O O O O O O O O O Hf O Hf O O O O O O O Hf O O O O O Hf O Hf O O O Hf O Hf Hf Hf O O O Hf O Hf Hf O O O Hf Hf O Hf O Hf O O Hf O O O Hf O Hf Hf Hf O Hf O O O V O O O O O O O O O O V O O Y V O Y O O O V V V O", "tags": "11000011000111110101000110110001100010001001010111000100100101010110100021211122221122221212212211122111121222221212111121122122212211111212211111111111111111111111111111", "positions_angstrom": [[10.415, 4.107, 12.169], [0.758, 1.18, 9.424], [7.84, 9.416, 5.833], [8.157, 5.403, 7.622], [1.144, 0.239, 6.079], [3.814, 4.537, 5.82], [0.51, 8.676, 12.87], [6.464, 0.905, 9.914], [5.002, 1.686, 6.355], [2.759, 5.348, 6.783], [5.724, 2.92, 5.609], [6.315, 4.506, 12.144], [5.966, 9.129, 10.856], [5.467, 9.829, 12.277], [8.566, 5.895, 12.28], [0.931, 7.173, 15.025], [7.448, 3.324, 9.13], [9.83, 5.395, 11.416], [1.737, 1.59, 8.202], [4.02, 10.053, 9.441], [8.158, 5.497, 5.994], [0.932, 2.723, 5.881], [3.029, 6.828, 6.201], [9.318, 5.05, 9.924], [0.729, 8.074, 11.37], [9.995, 9.21, 8.885], [10.051, 8.634, 10.388], [0.089, 2.525, 11.91], [6.322, 9.556, 6.399], [4.019, 7.942, 6.817], [8.679, 4.283, 8.672], [5.037, 5.656, 10.243], [0.532, 6.475, 11.398], [1.177, 5.092, 6.681], [6.14, 9.698, 8.017], [0.122, 8.522, 5.836], [3.886, 10.255, 11.99], [4.744, 5.787, 8.679], [5.435, 4.437, 6.064], [9.903, 0.354, 8.935], [7.498, 5.011, 13.138], [5.652, 0.36, 5.738], [0.051, 3.935, 6.459], [6.908, 6.115, 14.189], [9.838, 3.474, 7.854], [5.092, 3.072, 10.237], [8.956, 8.503, 7.872], [1.703, 0.353, 10.46], [2.975, 9.885, 10.683], [6.158, 2.343, 9.261], [4.578, 7.365, 8.253], [5.369, 8.294, 5.985], [9.338, 4.465, 5.505], [1.114, 8.673, 14.362], [8.583, 6.984, 5.594], [2.973, 9.179, 6.726], [0.275, 2.436, 10.298], [1.333, 9.26, 6.683], [5.412, 1.902, 7.9], [1.583, 2.269, 12.642], [9.041, 8.372, 6.251], [6.38, 0.462, 12.849], [1.845, 1.586, 6.582], [0.528, 9.881, 15.277], [5.596, 4.886, 7.626], [5.043, 4.348, 11.217], [5.664, 10.031, 9.52], [3.397, 1.702, 6.172], [2.25, 8.427, 10.896], [3.217, 5.222, 8.365], [0.969, 8.95, 8.24], [6.674, 5.241, 5.365], [6.344, 7.449, 24.051], [4.004, 1.758, 17.101], [10.3, 5.71, 24.425], [4.177, 5.741, 20.668], [7.932, 9.039, 18.986], [9.175, 2.297, 20.87], [2.242, 9.207, 24.472], [5.047, 9.198, 24.421], [2.56, 3.951, 22.648], [10.341, 3.962, 22.461], [6.691, 2.716, 17.596], [6.91, 4.424, 19.728], [2.242, 5.701, 24.466], [7.816, 0.452, 22.66], [6.342, 0.45, 24.048], [7.488, 9.203, 24.478], [0.138, 3.949, 20.303], [10.347, 0.453, 22.464], [6.395, 9.357, 20.462], [10.292, 2.214, 24.415], [2.566, 0.452, 22.657], [8.552, 9.375, 17.182], [5.097, 7.443, 22.463], [7.819, 7.456, 22.667], [9.931, 0.267, 16.792], [6.311, 1.102, 15.572], [1.164, 2.036, 20.209], [5.09, 3.948, 22.455], [2.236, 2.206, 24.467], [1.3, 1.302, 17.34], [5.052, 0.384, 20.27], [3.882, 9.135, 20.879], [2.588, 2.23, 18.659], [10.349, 7.468, 22.472], [4.564, 9.813, 15.797], [7.813, 3.958, 22.655], [3.68, 5.7, 22.938], [7.483, 2.203, 24.466], [8.931, 5.706, 22.951], [1.093, 3.955, 24.044], [2.679, 5.608, 19.006], [5.096, 0.445, 22.46], [9.18, 9.203, 20.751], [5.045, 5.694, 24.417], [5.216, 7.647, 20.362], [6.348, 2.022, 20.379], [0.141, 7.45, 20.34], [8.173, 5.736, 18.835], [5.041, 2.201, 24.414], [9.355, 7.437, 18.827], [5.272, 4.672, 15.834], [1.098, 7.456, 24.055], [1.093, 0.455, 24.049], [3.96, 3.912, 18.785], [3.682, 9.202, 22.943], [7.488, 5.699, 24.476], [8.926, 2.207, 22.941], [6.82, 7.249, 19.204], [10.298, 9.214, 24.436], [3.677, 2.202, 22.937], [3.858, 2.171, 20.76], [3.537, 2.201, 14.324], [1.139, 9.469, 19.979], [7.901, 2.478, 19.171], [9.282, 3.941, 18.776], [6.338, 3.95, 24.043], [-0.086, 0.499, 20.401], [8.935, 9.206, 22.955], [2.567, 7.454, 22.66], [5.15, 3.78, 20.36], [1.473, 4.008, 18.712], [9.259, 5.724, 20.774], [3.723, 4.138, 12.179], [2.201, 5.967, 15.287], [9.116, 0.739, 18.834], [8.004, 3.735, 13.903], [1.304, 5.631, 20.603], [1.642, 7.394, 18.991], [7.562, 5.674, 16.964], [3.331, 0.234, 19.102], [3.484, 6.682, 14.562], [2.53, 5.818, 16.922], [1.953, 4.412, 14.46], [4.022, 7.755, 18.742], [6.288, 5.892, 15.794], [9.555, 1.524, 12.521], [5.318, 8.607, 13.431], [2.678, 0.499, 15.705], [2.679, 8.985, 18.857], [2.309, 9.253, 17.306], [7.902, 1.629, 13.904], [2.705, 9.067, 14.392], [6.142, 0.21, 18.352], [9.054, 1.486, 15.764], [5.753, 1.391, 17.053], [2.758, 3.274, 13.375], [4.461, 8.427, 14.905], [5.403, 7.434, 16.016]]}, "run_times": ["melt and quench of 2 cells with the learned potential PET-MAD, 64 runs (170 atoms): 2,615 to 6,395 s each on 4 vCPUs (AMD EPYC, Intel Xeon).", "r²SCAN relaxation, 128 runs (170 atoms): 99 to 728 s each on 16 vCPUs (AMD EPYC, Intel Xeon).", "HSE06 single point, 4 runs (170 atoms): 606 to 1,028 s each on 16 vCPUs (AMD EPYC, Intel Xeon)."]}